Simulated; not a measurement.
{"formula": "YZn3P3", "space_group": "P6_3/mmc", "property": "dielectric response", "method": {"name": "r²SCAN perturbation theory, at 0 K", "program": "dft", "known_error": "In our tests against measurements, in r²SCAN, electronic permittivities of main-group and closed-shell compounds were typically 4% too high (65 crystals)."}, "notes": ["In our tests on crystals that have gaps under 1.5 eV and no Pb or Bi, the electronic permittivity was up to 40% off.", "The indices and the reflectance, at normal incidence, hold well below the gap and above the vibrations, and the polarisability is by Clausius and Mossotti's relation. A single permittivity is a mean over directions, and the single index and the reflectance follow from the mean electronic permittivity. The principal indices are listed lowest first, and the birefringence is their spread.", "Tensors have x along a and y in the plane of a and b, and a Born tensor is that of the atom at its site's listed position, with a row for each direction of the field. An element's sites are numbered in the structure's order.", "The listed frequencies are harmonic, at Γ and transverse, with each degenerate set given once, and a negative one is imaginary. Stability away from Γ wasn't calculated."], "caution": "Some of these results are doubtful; see the notes after them.", "values": {"static_permittivity": null, "electronic_permittivity": 11.8, "ionic_permittivity": null, "refractive_index": 3.43, "principal_refractive_indices": [3.411, 3.411, 3.467], "birefringence": 0.056, "reflectance_below_the_gap": 0.301, "electronic_polarisability_Å3_per_formula_unit": 25.2, "static_permittivity_tensor": null, "electronic_permittivity_tensor": [[11.6, 0, 0], [0, 11.6, 0], [0, 0, 12.0]], "born_charges_e": [{"site": "Y", "mean": 3.94, "tensor": [[4.14, 0, 0], [0, 4.14, 0], [0, 0, 3.54]]}, {"site": "Zn1", "mean": 1.72, "tensor": [[1.81, 0, 0], [0, 1.81, 0], [0, 0, 1.52]]}, {"site": "Zn2", "mean": 2.09, "tensor": [[1.83, 0, 0], [0, 1.83, 0], [0, 0, 2.62]]}, {"site": "P1", "mean": -2.66, "tensor": [[-2.0, 0, 0], [0, -2.0, 0], [0, 0, -3.97]]}, {"site": "P2", "mean": -3.6, "tensor": [[-3.81, 0, 0], [0, -3.81, 0], [0, 0, -3.17]]}], "infrared_active_frequencies_cm-1": [-14, 41, 117, 167, 219, 253, 341, 358], "permittivity_that_each_adds": null, "other_optical_frequencies_cm-1": [-12, 38, 51, 79, 89, 96, 103, 119, 173, 197, 252, 272, 272, 278, 278, 295, 350, 358], "highest_polar_longitudinal_frequency_cm-1": 372}, "structure": {"cell": {"a": 3.972, "c": 19.798}, "sites": [["Y", "2a", 0, 0, 0], ["Zn", "2c", "1/3", "2/3", 0.25], ["Zn", "4f", "1/3", "2/3", 0.629], ["P", "2d", "1/3", "2/3", 0.75], ["P", "4f", "1/3", "2/3", 0.0848]], "relaxed_in": "r²SCAN", "starting_structure": "a calculated one from the Materials Project"}, "ground_state": {"method": "r²SCAN", "program": "dft", "energy_above_hull_meV_per_atom": 0, "magnetic_order": "none"}, "notes_on_the_results": {"notes": ["The least direct gap is only 1.49 eV in r²SCAN, whose gaps are usually too narrow, so the electronic permittivity and the figures that grow with it may be too large. In our tests r²SCAN's ε∞ was 7% above measurement in GaAs, but 29% in Cu₂O, whose band edge has d states.", "The static permittivity is too unsure to count as a result. A polar vibration, at 14i cm⁻¹, is too near zero to tell whether the crystal would distort, since for such a vibration a real frequency under 20 cm⁻¹ can't be told from an imaginary one. From the electrons and the real vibrations alone, the static permittivity would be 19.8 in the plane of a and b and 42.3 along c, with a mean of 27.3.", "The lowest optical vibration's kinetic energy is 63% Zn and 31% P, and the highest one's 66% P and 34% Zn.", "By site, the lowest vibration's kinetic energy is 48% Zn1, 26% P1 and 14% Zn2.", "The structure's symmetry forbids piezoelectricity.", "The remaining notes are on the crystal's structure and ground state.", "In r²SCAN, a gap as narrow as this crystal's is often half the real one, or less."]}, "run_times": {"this_property": ["r²SCAN DFPT Γ-point phonons, permittivity and Born charges with their ground state (14 atoms, 128 k-points, 432-point k-mesh for the density and further k-points of its own for the field's response): 83 s on 16 vCPUs (AMD EPYC).", "r²SCAN DFPT Γ-point phonons with their ground state (14 atoms, 441 k-points): 86 s on 16 vCPUs (AMD EPYC).", "Together these used 45 vCPU-minutes."]}}